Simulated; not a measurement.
{"formula": "Ni5PdPt4", "space_group": "P4/mmm", "property": "relaxed structure and formation energy", "method": {"name": "r²SCAN", "program": "dft", "known_error": "On magnetic metals in our tests, it missed measured formation enthalpies by 0.08 eV per atom and volumes by 2% on average. Its competing phases and elements may have used any of our builds. Put on one zero, their energies agreed within 0.13 meV per atom in nine of ten, but about one magnetic run in fifty ended in another state."}, "notes": ["A learned potential took the relaxation's first steps, and DFT finished it. No distortion of lower symmetry was looked for, except any that an order of spins or orbitals brings, so the crystal may be unstable against one.", "The values with spin–orbit coupling rest on a further run, with no atom moved and the spins started along c. All the others leave it out.", "The hull is built from a list of measured and predicted phases of these elements, in the same method. Most of those were relaxed by a learned potential and then loosely by DFT, which in a few left the potential's cell as it was.", "In our tests the cohesive energies of 22 transition metals missed by 0.4 eV per atom on average, and a compound carries its elements' errors in proportion.", "The states at the Fermi level are averaged over about 0.1 eV.", "A label such as Ni1 counts that element's sites, in the structure's order.", "The formation energy is relative to ferromagnetic fcc Ni, fcc Pd (ferromagnetic in r²SCAN, unlike the real metal; the moments lower that metal by about 10 meV per Pd atom) and fcc Pt.", "Our list of phases has no other structure of this formula, so none was compared.", "r²SCAN can give a metal moments that are too large, or that the real one lacks, and can choose the wrong order."], "structure": {"cell": {"a": 2.709, "c": 17.818}, "sites": [["Ni", "1a", 0, 0, 0], ["Ni", "2g", 0, 0, 0.2005], ["Ni", "2g", 0, 0, 0.4001], ["Pd", "1d", 0.5, 0.5, 0.5], ["Pt", "2h", 0.5, 0.5, 0.1002], ["Pt", "2h", 0.5, 0.5, 0.301]], "relaxed_in": "r²SCAN", "before_relaxation": {"source": "a calculated one from the Alexandria database", "space_group": "P4/mmm", "cell": {"a": 2.711, "c": 18.257}, "sites": [["Ni", "1a", 0, 0, 0], ["Ni", "2g", 0, 0, 0.2004], ["Ni", "2g", 0, 0, 0.3999], ["Pd", "1d", 0.5, 0.5, 0.5], ["Pt", "2h", 0.5, 0.5, 0.1002], ["Pt", "2h", 0.5, 0.5, 0.3007]]}}, "values": {"formation_energy_eV_per_atom": -0.099, "energy_above_hull_meV_per_atom": 13, "cohesive_energy_eV_per_atom": 5.11, "band_gap_eV": 0.0, "states_at_fermi_level_per_eV_per_atom": 1.04, "unenhanced_sommerfeld_coefficient_mJ_per_K2_per_mol_of_atoms": 2.46, "density_g_per_cm3": 14.99, "volume_Å3_per_atom": 13.07, "magnetic_order": "ferromagnetic", "kind_of_order_is_decided_in_this_method": true, "net_moment_μB_per_formula_unit": 6.3, "formation_energy_with_spin_orbit_eV_per_atom": -0.093, "band_gap_with_spin_orbit_eV": 0.0, "states_at_fermi_level_with_spin_orbit_per_eV_per_atom": 1.04, "dimensions_of_bonding": 3, "is_polar": false, "nearest_neighbours_Å": {"Ni–Pt": 2.6, "Ni–Pd": 2.61}, "neighbours": {"Ni1": "8 Pt at 2.62 Å and 4 Ni at 2.71 Å [cuboctahedron]", "Ni2": "8 Pt at 2.62 Å and 4 Ni at 2.71 Å [cuboctahedron]", "Ni3": "4 Pt at 2.60 Å, 4 Pd at 2.61 Å and 4 Ni at 2.71 Å [cuboctahedron]", "Pd": "8 Ni at 2.61 Å and 4 Pd at 2.71 Å [cuboctahedron]", "Pt1": "8 Ni at 2.62 Å and 4 Pt at 2.71 Å [cuboctahedron]", "Pt2": "8 Ni (4 at 2.60 and 4 at 2.62 Å) and 4 Pt at 2.71 Å [cuboctahedron]"}, "shortest_distances_of_other_pairs_Å": {"Pd–Pt": 3.55}, "lowest_mixture_of_other_formulas": [{"formula": "NiPt", "space_group": "P4/mmm", "share_of_atoms": 0.733, "formation_energy_eV_per_atom": -0.132, "structure_is_from": "the Materials Project"}, {"formula": "NiPd3", "space_group": "P4/mmm", "share_of_atoms": 0.133, "formation_energy_eV_per_atom": -0.023, "structure_is_by_analogy": true}, {"formula": "Ni3Pt", "space_group": "Pm-3m", "share_of_atoms": 0.133, "formation_energy_eV_per_atom": -0.09, "structure_is_from": "the Materials Project"}], "energy_above_that_mixture_meV_per_atom": 13}, "notes_on_the_results": {"notes": ["The relaxed crystal is itself among the listed phases, one from Alexandria."]}, "run_times": {"relaxation_and_ground_state": ["The learned potential PET-OMat, first guess at the structure, which DFT may not use (10 atoms): 7 s on 4 vCPUs (Intel Xeon).", "r²SCAN single point, 33 runs: from 20 s (10 atoms, 242 k-points, light settings) to 1.8 min (10 atoms, 676 k-points, spin-polarised) on 4 vCPUs (Intel Xeon), summing to 25 min.", "r²SCAN single point, 21 runs (20 atoms, spin-polarised, light settings): from 17 s to 92 s (both of those: 128 k-points) on 16 vCPUs, summing to 15 min.", "r²SCAN relaxation, 3 runs (10 atoms, spin-polarised): from 11 s (392 k-points, 5 steps) to 28 s (676 k-points, 4 steps) on 16 vCPUs, summing to 54 s.", "r²SCAN single point with band energies (10 atoms, 676 k-points, bands at 198 k-points, spin-polarised): 44 s on 16 vCPUs (Intel Xeon).", "r²SCAN single point with density of states (10 atoms, 162 k-points, 1,296-point k-mesh for the density of states, spin-polarised): 11 s on 16 vCPUs (AMD EPYC).", "r²SCAN+SOC single point with density of states (10 atoms, 162 k-points, 1,296-point k-mesh for the density of states): 75 s on 16 vCPUs (Intel Xeon).", "Together these used 6.4 vCPU-hours."]}}